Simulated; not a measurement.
{"formula": "Ba2Ir3O9", "space_group": "I23", "property": "a calculation that gave no result", "of": {"calculation": "the phonons' Boltzmann equation", "settings": {"functional": "r2SCAN", "temperature": 300, "grain": 100}}, "method": {"name": "the phonons' Boltzmann equation, for the crystal as relaxed in r²SCAN", "program": "dft"}, "notes": ["The remaining notes are on the crystal's structure and ground state.", "Without a U, r²SCAN can turn an insulating oxide or halide with moments into a metal.", "The magnetic orders were compared without spin–orbit coupling, which is strong on Ir, and can change which is lowest.", "r²SCAN can give a metal moments that are too large, or that the real one lacks, and can choose the wrong order."], "caution": "The crystal's structure or ground state is in some doubt; see the notes after the results.", "structure": {"cell": {"a": 9.455}, "sites": [["Ba", "8c", 0.1893, 0.1893, 0.1893], ["Ir", "12e", 0.3435, 0.5, 0], ["O", "12d", 0.3594, 0, 0], ["O", "24f", 0.0154, 0.3433, 0.7053]], "relaxed_in": "r²SCAN", "starting_structure": "a calculated one from the Materials Project"}, "ground_state": {"method": "r²SCAN", "program": "dft", "energy_above_hull_meV_per_atom": 0, "magnetic_order": "antiferromagnetic"}, "notes_on_the_results": {"notes": ["The conductivity isn't settled, since in 2 of the first 2 pairs of displaced supercells the electrons settled with other magnetic moments than the crystal's at rest. The supercells have other k-points and another smearing than the ground state, which can change a metal's moments too.", "The remaining notes are on the crystal's structure and ground state.", "In its magnetic order, a distortion shifts atoms by up to 0.02 Å, which is averaged out in the structure that is given.", "Spin–orbit coupling takes the ground state's density of states at the Fermi level from 0.33 to 0.49 per eV per atom.", "Spin–orbit coupling takes the ground state's largest spin moment from 0.42 to 0.13 μB."]}, "run_times": {"this_calculation": ["Drawing of randomly displaced supercells: 4 s on 4 vCPUs (Intel Xeon).", "r²SCAN single point, with its SCF unconverged, 4 runs (spin-polarised): from 2.2 h (168 atoms, 12 k-points) to 7.1 h (280 atoms, 2×2×2 k-mesh) on 32 vCPUs, summing to 15 h.", "r²SCAN single point, out of memory, 2 runs (spin-polarised): 4 s (280 atoms, 2×2×2 k-mesh) and 6 s (168 atoms, 12 k-points) on 32 vCPUs.", "r²SCAN single point (280 atoms, 2×2×2 k-mesh, spin-polarised): 24 min on 32 vCPUs (Intel Xeon).", "r²SCAN single point (168 atoms, 12 k-points, spin-polarised): 11 min on 16 vCPUs (AMD EPYC).", "Together these used 490 vCPU-hours."]}}